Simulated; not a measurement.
{"formula": "CaCuP", "space_group": "P6_3/mmc", "property": "point defect", "of": {"defect": "Li on Ca's site"}, "method": {"name": "HSE06 supercell at one k-point, with the atoms held where r²SCAN left them after a search in PBEsol, and corrected for its size", "program": "VASP 6.6.1, with our DFT code for the band gap and the permittivities, and pydefect 0.10.1 for the correction", "known_error": "Only two deep acceptors' levels were checked, which were 0.06 and 0.13 eV deeper than measured; those tests had no host whose gap r²SCAN closes."}, "notes": ["Charges from +1 to −1 were calculated, in a supercell of 48 atoms whose images lie 10.5 Å apart. There, at one mean-value k-point, away from Γ, VASP relaxed six defect structures with PBEsol, and then, with r²SCAN, the best at each charge that the defect held. A relaxation stops, often at its first step in the second functional, once it is predicted to gain under 4 meV more in the first or 8 meV in the second, and that gain is counted. One that runs out of steps may have up to 50 meV left. The size correction (after Kumagai and Oba) uses a static permittivity of 16.1 to 19.3 by axis, from our DFT code's perturbation theory with r²SCAN. That functional gives this crystal next to no gap, so the permittivity is a rough one, from a coarse k-mesh that avoids the points of high symmetry, and with the response to a field in HSE06.", "A shallow level's depth isn't the hybrid's own, since the model takes its mass and permittivity from the study in r²SCAN."], "caution": "Some of these results are doubtful; see the notes after them.", "structure": {"cell": {"a": 4.01, "c": 7.895}, "sites": [["Ca", "2a", 0, 0, 0], ["Cu", "2c", "1/3", "2/3", 0.25], ["P", "2d", "1/3", "2/3", 0.75]], "relaxed_in": "r²SCAN", "starting_structure": "a calculated one from the Materials Project"}, "values": {"host_band_gap_eV": 0.41, "stable_charges": [0, -1], "transition_levels": [{"charges": "0/-1", "above_valence_band_eV": 0.01, "below_conduction_band_eV": 0.4, "kind": "shallow acceptor"}]}, "ground_state": {"method": "r²SCAN", "program": "our DFT code", "energy_above_hull_meV_per_atom": 0, "magnetic_order": "none"}, "notes_on_the_results": {"notes": ["VASP then ran HSE06 on two of the defect's structures and on the perfect cell, with the atoms held. Those are the states that were stable in r²SCAN or might become so, and the hybrid hasn't tested any other charge. The valence-band top is the perfect cell's highest level, moved by r²SCAN's step from its k-point to the true top, and the gap of 0.4 eV is HSE06's by our DFT code.", "As the Fermi level rises through the gap, the defect's charge goes from 0 to −1. (0/−1) is shallow: no deeper state of its hole was found, and a hydrogen-like model with a calculated band mass of 0.23 free-electron masses binds it by roughly 0.011 eV. No positive state was found to be stable in the gap.", "Counting from the valence-band top, the study from r²SCAN's energies, in the same gap, has (0/−1) shallow, about 0.011 eV from the valence-band top by a hydrogen-like model.", "At a charge of −1, it has 6 Cu at 2.98 to 3.02 Å, 6 P at 3.04 to 3.08 Å and 8 Ca at 3.92 to 4.00 Å, where Ca had 6 Cu at 3.04 Å, 6 P at 3.04 Å and 8 Ca at 3.95 to 4.01 Å.", "In HSE06 some of the charge is in a band at a charge of 0, so that state is left out.", "These further numbers aren't settled. A state at a charge of 0 isn't counted, since some of the charge is in a band. If it is counted, then by HSE06's own states, at 0 and −1, (0/−1) lies 0.30 eV inside the valence band. The energy of so spread a hole depends on the cell. At its one k-point, the perfect crystal's highest filled level lies 0.62 eV below the valence-band top, and the hole gains up to 0.15 eV by exchange with itself.", "With so narrow a gap in r²SCAN the bands are far from parabolic, so the band mass is rough, and so is a shallow level's depth. Only the nearest neighbours are listed, so longer bonds may be left out.", "In r²SCAN the crystal's bands meet or nearly do, so its step to the valence-band top is rough.", "The remaining notes are on the crystal's structure and ground state.", "The ground state's bands, in r²SCAN, touch or overlap only slightly, and that functional can close a real gap."]}, "run_times": {"this_property": ["Our DFT code, r²SCAN single point (6 atoms, 108 k-points): 5 s on 4 vCPUs (AMD EPYC).", "Our DFT code, HSE06 single point with band energies (6 atoms, 196 k-points, bands at 2 k-points): 32 s on 16 vCPUs (AMD EPYC).", "Our DFT code, r²SCAN single point with band energies (6 atoms, 196 k-points, bands at 4 k-points): 7 s on 4 vCPUs (AMD EPYC).", "Our DFT code, r²SCAN DFPT permittivity and Born charges with their ground state (6 atoms, 108 k-points): 2.4 min on 4 vCPUs (AMD EPYC).", "Our DFT code, HSE06 DFPT permittivity and Born charges with their ground state (6 atoms, 108 k-points): 12 min on 16 vCPUs (AMD EPYC).", "Our DFT code, r²SCAN DFPT Γ-point phonons with their ground state (6 atoms, 108 k-points): 7.9 min on 4 vCPUs (AMD EPYC).", "pydefect, finite-size charge corrections, 6 runs: 2 to 3 s each on 4 vCPUs (AMD EPYC), summing to 16 s.", "Its runs, timed or not, include those on the perfect crystal, and the semilocal search for the defect's structures."]}}